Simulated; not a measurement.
{"formula": "LuIr", "space_group": "Pm-3m", "property": "relaxed structure and ground state", "method": {"name": "LDA", "program": "dft", "in_general": "The crystal is relaxed with density functional theory in a plane-wave PAW code, using LDA, the local density approximation, with spin. DFT starts from a learned potential's guess (PET-MAD or PET-OMat) where that lies near the starting structure, and from the starting structure too where the guess goes far. A few collinear magnetic orders are tried wherever a moment survives, and the relaxation keeps the starting symmetry unless such an order lowers it. All this is at 0 K, for perfectly ordered crystals, without zero-point energy, spin–orbit coupling, a Hubbard U or long-range dispersion forces.", "caveats": ["Its PAW files were made for PBE, and in tests two programs' LDA formation energies typically differed by 0.01 eV per atom, and by 0.02 in oxides."]}, "structure": {"cell": {"a": 3.281}, "sites": [["Lu", "1a", 0, 0, 0], ["Ir", "1b", 0.5, 0.5, 0.5]], "relaxed_in": "LDA", "starting_structure": "a measured one from the Crystallography Open Database", "before_relaxation": {"space_group": "Pm-3m", "cell": {"a": 3.332}, "sites": [["Lu", "1a", 0, 0, 0], ["Ir", "1b", 0.5, 0.5, 0.5]]}}, "values": {"volume_Å3_per_atom": 17.66, "density_g_per_cm3": 17.26, "formation_energy_eV_per_atom": -0.917, "band_gap_eV": 0.0, "magnetic_order": "none"}, "measured": ["Measured at an unlisted temperature: a = 3.332 Å (Dwight et al., Acta Crystallographica 18, 835, 1965; COD 2310895). The relaxed volume is 4.5% smaller."], "notes_on_the_results": {"notes": ["Relaxed LuIr: space group Pm-3m, 2 atoms in the primitive cell, 17.66 Å³ per atom, 17.26 g/cm³", "Neighbours: Lu has 8 Ir at 2.84 Å and 6 Lu at 3.28 Å. Ir has 8 Lu at 2.84 Å and 6 Ir at 3.28 Å.", "Formation energy: −0.917 eV per atom, from hcp Lu (space group P6_3/mmc) and fcc Ir (space group Fm-3m).", "Magnetism: no moments. No lower state came from starting with parallel spins.", "Band gap (LDA): none, so it is a metal. The density of states at the Fermi level, averaged over about 0.1 eV, is 0.32 per eV per atom."]}, "run_times": {"this_calculation": ["LDA single point, 4 runs (2 atoms): from 2 s (256 k-points, spin-polarised) to 3 s (1,458 k-points, spin-polarised, light settings) on 4 vCPUs (AMD EPYC), summing to 9 s.", "LDA relaxation, 2 runs (2 atoms, 4 steps): 10 s (2,916 k-points) and 15 s (5,488 k-points) on 4 vCPUs (AMD EPYC).", "LDA single point with band energies (2 atoms, 1,372 k-points, bands at 204 k-points): 2 s on 4 vCPUs (AMD EPYC).", "Together these used 2.4 vCPU-minutes."]}}